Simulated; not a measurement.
{"material": "amorphous Si₀.₅Zr₀.₅O₁.₂₂N₀.₅₂ on GaN", "family": "amorphous insulators on GaN and silicon carbide", "design": {"channel": "GaN", "host": "Zr", "guest": "Si", "share": 0.5, "nitrogen": 0.3}, "what": "one periodic stack of amorphous Si₀.₅Zr₀.₅O₁.₂₂N₀.₅₂ and GaN(0001), with two interfaces", "formula": "Ga120Zr21H18N144O57Si21", "method": "Quenched from the melt with the learned potential PET-MAD, and partly relaxed in r²SCAN with the channel's inner planes held. The barriers use this stack's line-up, HSE06 edges for the channel, and dielectric-dependent PBE0 edges for the vibrating glass. The channel is two mirrored halves, whose backs are capped with hydrogen and face each other across a gap.", "check_against_measurements": {"summary": "Barriers for holes were compared with 18 photoemission values from three groups, mostly of simple oxides on GaN. A change of insulator within one group's values was 0.63 eV off, against 1.03 eV for predicting no change, but among the metal oxides alone it was hardly better than predicting no change. Barriers for electrons failed the same check (1.6 eV off, no better than no change), and oxynitrides, the interface's own dipole and the other properties are unchecked.", "properties": {"barrier for holes": {"bar": "missed, with an error in a change of 0.63 eV, where 0.5 was allowed and predicting no change gives 1.03", "least_change_taken_as_resolved": "0.65 eV"}}, "failed": {"barrier for electrons": "an error in a change of 1.63 eV, against a bar of 0.50 and 1.60 for predicting no change"}}, "known_limit": "Against 12 measured cases on GaN and SiC, ten of this method's conduction edges were within about 0.8 eV, as often high as low. MgO's was about 3 eV too low, and that of an oxide of Al and Ti 1.5 eV too high. So a change in the barrier for electrons between insulators was no better than predicting none.", "caveats": ["By our own rule, a cell is partly crystallised if its cations' strongest Bragg peak is over half a perfect crystal's. Glassy ones have 0.15 to 0.4 of it, and some lie between.", "The hybrid's gaps of these glasses can miss those of real films by about 2 eV either way. Silica's is 9.9 eV against a measured 8.9 (Afanas'ev and Stesmans, 2000), and MgO's barriers on GaN are 2.3 eV for holes and 0.1 for electrons, against a measured 1.2 and 2.8 (Supardan and colleagues, 2019)."], "against_photoemission": "This very pair wasn't compared. In the check's SiO₂ on GaN, the barrier for holes is within 0.1 eV of the median of 2 series of measurements (whose values span 1.2 eV). In the check's ZrO₂ on GaN, the insulator's conduction edge over the channel's valence edge is 0.32 eV below one group's measured value, and the barrier for holes is 0.75 eV above one group's measured value. Nitrogen moves the valence edge, and this design may miss by another amount.", "quench_ps": 13.8, "partly_crystallised": false, "strongest_bragg_peak_of_the_cations": 0.22, "barriers_ev": {"electrons": 1.69, "holes": 0.027}, "r2scan_gap_at_one_k_point_ev": 1.863, "largest_force_left_ev_angstrom": 0.098, "structure_from_learned_potential": {"lattice_angstrom": [[9.567, 5.524, 0.0], [-9.567, 5.524, 0.0], [0.0, 0.0, 46.435]], "sites_fractional": [["Ga", 0.0087, 0.517, 0.605], ["Ga", 0.1719, 0.8453, 0.6029], ["Ga", 0.9989, 0.0027, 0.6022], ["Ga", 0.167, 0.3369, 0.6027], ["Ga", 0.3362, 0.6748, 0.6033], ["Ga", 0.3375, 0.1751, 0.6059], ["Ga", 0.5014, 0.5059, 0.6028], ["Ga", 0.6682, 0.8364, 0.604], ["Ga", 0.5092, 0.0051, 0.6054], ["Ga", 0.6721, 0.3333, 0.6068], ["Ga", 0.829, 0.6692, 0.6067], ["Ga", 0.8384, 0.173, 0.6003], ["N", 0.1701, 0.6777, 0.5894], ["N", 0.3414, 0.0091, 0.5919], ["N", 0.1699, 0.1689, 0.5894], ["N", 0.3343, 0.5063, 0.5898], ["N", 0.5035, 0.8388, 0.5902], ["N", 0.5076, 0.3382, 0.5921], ["N", 0.6684, 0.6699, 0.5898], ["N", 0.8316, 0.0025, 0.5888], ["N", 0.6699, 0.1726, 0.5897], ["N", 0.8349, 0.5031, 0.5928], ["N", 0.9991, 0.8323, 0.5914], ["N", 0.0042, 0.3466, 0.5904], ["Ga", 0.1669, 0.6676, 0.5478], ["Ga", 0.3352, 0.0018, 0.5488], ["Ga", 0.1676, 0.1668, 0.548], ["Ga", 0.3336, 0.5011, 0.548], ["Ga", 0.5008, 0.8344, 0.5484], ["Ga", 0.5013, 0.3335, 0.549], ["Ga", 0.6672, 0.6671, 0.5482], ["Ga", 0.8325, 0.9995, 0.5474], ["Ga", 0.6663, 0.1676, 0.548], ["Ga", 0.8331, 0.5, 0.5494], ["Ga", 0.9993, 0.8322, 0.5485], ["Ga", 0.0012, 0.3359, 0.548], ["N", 0.0, 0.5, 0.5345], ["N", 0.1667, 0.8333, 0.5345], ["N", 0.0, 0.0, 0.5345], ["N", 0.1667, 0.3333, 0.5345], ["N", 0.3333, 0.6667, 0.5345], ["N", 0.3333, 0.1667, 0.5345], ["N", 0.5, 0.5, 0.5345], ["N", 0.6667, 0.8333, 0.5345], ["N", 0.5, 0.0, 0.5345], ["N", 0.6667, 0.3333, 0.5345], ["N", 0.8333, 0.6667, 0.5345], ["N", 0.8333, 0.1667, 0.5345], ["Ga", 0.0, 0.5, 0.4924], ["Ga", 0.1667, 0.8333, 0.4924], ["Ga", 0.0, 0.0, 0.4924], ["Ga", 0.1667, 0.3333, 0.4924], ["Ga", 0.3333, 0.6667, 0.4924], ["Ga", 0.3333, 0.1667, 0.4924], ["Ga", 0.5, 0.5, 0.4924], ["Ga", 0.6667, 0.8333, 0.4924], ["Ga", 0.5, 0.0, 0.4924], ["Ga", 0.6667, 0.3333, 0.4924], ["Ga", 0.8333, 0.6667, 0.4924], ["Ga", 0.8333, 0.1667, 0.4924], ["N", 0.1667, 0.6667, 0.4786], ["N", 0.3333, 1.0, 0.4786], ["N", 0.1667, 0.1667, 0.4786], ["N", 0.3333, 0.5, 0.4786], ["N", 0.5, 0.8333, 0.4786], ["N", 0.5, 0.3333, 0.4786], ["N", 0.6667, 0.6667, 0.4786], ["N", 0.8333, 1.0, 0.4786], ["N", 0.6667, 0.1667, 0.4786], ["N", 0.8333, 0.5, 0.4786], ["N", 0.0, 0.8333, 0.4786], ["N", 1.0, 0.3333, 0.4786], ["Ga", 0.1667, 0.6667, 0.4364], ["Ga", 0.3333, 1.0, 0.4364], ["Ga", 0.1667, 0.1667, 0.4364], ["Ga", 0.3333, 0.5, 0.4364], ["Ga", 0.5, 0.8333, 0.4364], ["Ga", 0.5, 0.3333, 0.4364], ["Ga", 0.6667, 0.6667, 0.4364], ["Ga", 0.8333, 1.0, 0.4364], ["Ga", 0.6667, 0.1667, 0.4364], ["Ga", 0.8333, 0.5, 0.4364], ["Ga", 0.0, 0.8333, 0.4364], ["Ga", 1.0, 0.3333, 0.4364], ["N", 0.0, 0.5, 0.4227], ["N", 0.1667, 0.8333, 0.4227], ["N", 0.0, 0.0, 0.4227], ["N", 0.1667, 0.3333, 0.4227], ["N", 0.3333, 0.6667, 0.4227], ["N", 0.3333, 0.1667, 0.4227], ["N", 0.5, 0.5, 0.4227], ["N", 0.6667, 0.8333, 0.4227], ["N", 0.5, 0.0, 0.4227], ["N", 0.6667, 0.3333, 0.4227], ["N", 0.8333, 0.6667, 0.4227], ["N", 0.8333, 0.1667, 0.4227], ["Ga", 0.0, 0.5, 0.3805], ["Ga", 0.1667, 0.8333, 0.3805], ["Ga", 0.0, 0.0, 0.3805], ["Ga", 0.1667, 0.3333, 0.3805], ["Ga", 0.3333, 0.6667, 0.3805], ["Ga", 0.3333, 0.1667, 0.3805], ["Ga", 0.5, 0.5, 0.3805], ["Ga", 0.6667, 0.8333, 0.3805], ["Ga", 0.5, 0.0, 0.3805], ["Ga", 0.6667, 0.3333, 0.3805], ["Ga", 0.8333, 0.6667, 0.3805], ["Ga", 0.8333, 0.1667, 0.3805], ["N", 0.1667, 0.6667, 0.3667], ["N", 0.3333, 1.0, 0.3667], ["N", 0.1667, 0.1667, 0.3667], ["N", 0.3333, 0.5, 0.3667], ["N", 0.5, 0.8333, 0.3667], ["N", 0.5, 0.3333, 0.3667], ["N", 0.6667, 0.6667, 0.3667], ["N", 0.8333, 1.0, 0.3667], ["N", 0.6667, 0.1667, 0.3667], ["N", 0.8333, 0.5, 0.3667], ["N", 0.0, 0.8333, 0.3667], ["N", 1.0, 0.3333, 0.3667], ["H", 0.3333, 1.0, 0.3448], ["H", 0.1667, 0.1667, 0.3448], ["H", 0.3333, 0.5, 0.3448], ["H", 0.5, 0.8333, 0.3448], ["H", 0.6667, 0.6667, 0.3448], ["H", 0.6667, 0.1667, 0.3448], ["H", 0.8333, 0.5, 0.3448], ["H", 0.0, 0.8333, 0.3448], ["H", 1.0, 0.3333, 0.3448], ["Ga", 0.9942, 0.4962, 0.9997], ["Ga", 0.1766, 0.8376, 0.9973], ["Ga", 0.0074, 0.0041, 0.9992], ["Ga", 0.1653, 0.3331, 0.0011], ["Ga", 0.3414, 0.6685, 0.0], ["Ga", 0.3337, 0.1744, 0.9972], ["Ga", 0.5028, 0.498, 0.0007], ["Ga", 0.673, 0.8357, 0.0013], ["Ga", 0.5033, 0.0031, 0.0], ["Ga", 0.6625, 0.329, 0.0007], ["Ga", 0.8445, 0.6757, 0.001], ["Ga", 0.835, 0.1641, 0.0033], ["N", 0.1681, 0.6638, 0.0119], ["N", 0.3378, 0.007, 0.0123], ["N", 0.1676, 0.1693, 0.0144], ["N", 0.3342, 0.4977, 0.013], ["N", 0.5055, 0.8365, 0.0149], ["N", 0.499, 0.3332, 0.015], ["N", 0.6718, 0.6686, 0.0133], ["N", 0.8386, 0.0004, 0.0144], ["N", 0.6712, 0.1657, 0.0142], ["N", 0.8297, 0.5017, 0.0134], ["N", 0.0102, 0.8394, 0.0137], ["N", 0.0002, 0.3325, 0.0145], ["Ga", 0.1671, 0.6669, 0.055], ["Ga", 0.3336, 0.0014, 0.0549], ["Ga", 0.1673, 0.1668, 0.0559], ["Ga", 0.3335, 0.4998, 0.0558], ["Ga", 0.5007, 0.8339, 0.0563], ["Ga", 0.4989, 0.3325, 0.0561], ["Ga", 0.6674, 0.6667, 0.056], ["Ga", 0.8345, 0.9997, 0.0565], ["Ga", 0.6665, 0.1661, 0.0565], ["Ga", 0.8325, 0.5001, 0.0559], ["Ga", 0.0023, 0.8348, 0.0558], ["Ga", 0.0007, 0.3337, 0.0566], ["N", 0.0, 0.5, 0.0697], ["N", 0.1667, 0.8333, 0.0697], ["N", 0.0, 0.0, 0.0697], ["N", 0.1667, 0.3333, 0.0697], ["N", 0.3333, 0.6667, 0.0697], ["N", 0.3333, 0.1667, 0.0697], ["N", 0.5, 0.5, 0.0697], ["N", 0.6667, 0.8333, 0.0697], ["N", 0.5, 0.0, 0.0697], ["N", 0.6667, 0.3333, 0.0697], ["N", 0.8333, 0.6667, 0.0697], ["N", 0.8333, 0.1667, 0.0697], ["Ga", 0.0, 0.5, 0.1119], ["Ga", 0.1667, 0.8333, 0.1119], ["Ga", 0.0, 0.0, 0.1119], ["Ga", 0.1667, 0.3333, 0.1119], ["Ga", 0.3333, 0.6667, 0.1119], ["Ga", 0.3333, 0.1667, 0.1119], ["Ga", 0.5, 0.5, 0.1119], ["Ga", 0.6667, 0.8333, 0.1119], ["Ga", 0.5, 0.0, 0.1119], ["Ga", 0.6667, 0.3333, 0.1119], ["Ga", 0.8333, 0.6667, 0.1119], ["Ga", 0.8333, 0.1667, 0.1119], ["N", 0.1667, 0.6667, 0.1256], ["N", 0.3333, 1.0, 0.1256], ["N", 0.1667, 0.1667, 0.1256], ["N", 0.3333, 0.5, 0.1256], ["N", 0.5, 0.8333, 0.1256], ["N", 0.5, 0.3333, 0.1256], ["N", 0.6667, 0.6667, 0.1256], ["N", 0.8333, 1.0, 0.1256], ["N", 0.6667, 0.1667, 0.1256], ["N", 0.8333, 0.5, 0.1256], ["N", 0.0, 0.8333, 0.1256], ["N", 1.0, 0.3333, 0.1256], ["Ga", 0.1667, 0.6667, 0.1678], ["Ga", 0.3333, 1.0, 0.1678], ["Ga", 0.1667, 0.1667, 0.1678], ["Ga", 0.3333, 0.5, 0.1678], ["Ga", 0.5, 0.8333, 0.1678], ["Ga", 0.5, 0.3333, 0.1678], ["Ga", 0.6667, 0.6667, 0.1678], ["Ga", 0.8333, 1.0, 0.1678], ["Ga", 0.6667, 0.1667, 0.1678], ["Ga", 0.8333, 0.5, 0.1678], ["Ga", 0.0, 0.8333, 0.1678], ["Ga", 1.0, 0.3333, 0.1678], ["N", 0.0, 0.5, 0.1816], ["N", 0.1667, 0.8333, 0.1816], ["N", 0.0, 0.0, 0.1816], ["N", 0.1667, 0.3333, 0.1816], ["N", 0.3333, 0.6667, 0.1816], ["N", 0.3333, 0.1667, 0.1816], ["N", 0.5, 0.5, 0.1816], ["N", 0.6667, 0.8333, 0.1816], ["N", 0.5, 0.0, 0.1816], ["N", 0.6667, 0.3333, 0.1816], ["N", 0.8333, 0.6667, 0.1816], ["N", 0.8333, 0.1667, 0.1816], ["Ga", 0.0, 0.5, 0.2237], ["Ga", 0.1667, 0.8333, 0.2237], ["Ga", 0.0, 0.0, 0.2237], ["Ga", 0.1667, 0.3333, 0.2237], ["Ga", 0.3333, 0.6667, 0.2237], ["Ga", 0.3333, 0.1667, 0.2237], ["Ga", 0.5, 0.5, 0.2237], ["Ga", 0.6667, 0.8333, 0.2237], ["Ga", 0.5, 0.0, 0.2237], ["Ga", 0.6667, 0.3333, 0.2237], ["Ga", 0.8333, 0.6667, 0.2237], ["Ga", 0.8333, 0.1667, 0.2237], ["N", 0.1667, 0.6667, 0.2375], ["N", 0.3333, 1.0, 0.2375], ["N", 0.1667, 0.1667, 0.2375], ["N", 0.3333, 0.5, 0.2375], ["N", 0.5, 0.8333, 0.2375], ["N", 0.5, 0.3333, 0.2375], ["N", 0.6667, 0.6667, 0.2375], ["N", 0.8333, 1.0, 0.2375], ["N", 0.6667, 0.1667, 0.2375], ["N", 0.8333, 0.5, 0.2375], ["N", 0.0, 0.8333, 0.2375], ["N", 1.0, 0.3333, 0.2375], ["H", 0.3333, 1.0, 0.2595], ["H", 0.1667, 0.1667, 0.2595], ["H", 0.3333, 0.5, 0.2595], ["H", 0.5, 0.8333, 0.2595], ["H", 0.6667, 0.6667, 0.2595], ["H", 0.6667, 0.1667, 0.2595], ["H", 0.8333, 0.5, 0.2595], ["H", 0.0, 0.8333, 0.2595], ["H", 1.0, 0.3333, 0.2595], ["O", 0.8437, 0.1773, 0.6408], ["O", 0.4746, 0.3122, 0.8182], ["O", 0.5059, 0.5952, 0.8495], ["Si", 0.1951, 0.7194, 0.6575], ["N", 0.983, 0.6319, 0.9179], ["N", 0.2487, 0.7442, 0.8947], ["Zr", 0.4727, 0.2986, 0.6942], ["Si", 0.9627, 0.3064, 0.9456], ["N", 0.7421, 0.1201, 0.6923], ["Zr", 0.6272, 0.6678, 0.6719], ["Zr", 0.9792, 0.8643, 0.7132], ["N", 0.6932, 0.8496, 0.9583], ["Si", 0.8499, 0.9888, 0.9431], ["Si", 0.9004, 0.1776, 0.7655], ["N", 0.1839, 0.8369, 0.9569], ["O", 0.935, 0.8382, 0.7567], ["O", 0.834, 0.0015, 0.82], ["Si", 0.5289, 0.8267, 0.9499], ["Zr", 0.4281, 0.5125, 0.8083], ["Zr", 0.1167, 0.8605, 0.778], ["N", 0.4498, 0.0684, 0.7531], ["O", 0.3828, 0.3931, 0.7733], ["O", 0.6624, 0.0992, 0.8366], ["Si", 0.6075, 0.5797, 0.8731], ["O", 0.041, 0.7612, 0.8645], ["Si", 0.8996, 0.347, 0.8771], ["O", 0.2608, 0.3144, 0.8363], ["N", 0.0305, 0.2298, 0.7048], ["O", 0.6443, 0.7916, 0.6424], ["Zr", 0.4975, 0.2839, 0.9356], ["O", 0.7009, 0.3072, 0.6493], ["Zr", 0.1418, 0.2876, 0.8702], ["O", 0.1449, 0.2083, 0.9106], ["Si", 0.3363, 0.0594, 0.7274], ["O", 0.8666, 0.2704, 0.7423], ["O", 0.521, 0.7348, 0.7003], ["O", 0.3066, 0.5996, 0.8058], ["O", 0.114, 0.0158, 0.6841], ["O", 0.9665, 0.9897, 0.6403], ["O", 0.219, 0.7165, 0.6915], ["O", 0.9943, 0.5189, 0.8661], ["O", 0.5124, 0.8678, 0.7434], ["O", 0.738, 0.3017, 0.8792], ["O", 0.1115, 0.3129, 0.958], ["O", 0.4734, 0.8435, 0.8554], ["Zr", 0.5933, 0.2775, 0.8509], ["Zr", 0.3348, 0.6977, 0.7223], ["Si", 0.4343, 0.9223, 0.7661], ["N", 0.3615, 0.2258, 0.7331], ["O", 0.4264, 0.1076, 0.9138], ["N", 0.0073, 0.033, 0.9588], ["Zr", 0.7991, 0.8532, 0.7887], ["O", 0.1551, 0.7361, 0.8135], ["Si", 0.4938, 0.9732, 0.8358], ["O", 0.2066, 0.8793, 0.6478], ["N", 0.342, 0.3724, 0.6913], ["O", 0.2445, 0.4857, 0.88], ["O", 0.7229, 0.4569, 0.9301], ["O", 0.6661, 0.3297, 0.7746], ["O", 0.7755, 0.6853, 0.8662], ["O", 0.6568, 0.4873, 0.6923], ["Si", 0.0796, 0.6671, 0.8867], ["Zr", 0.0003, 0.152, 0.6629], ["O", 0.4107, 0.6791, 0.9631], ["O", 0.7815, 0.6311, 0.6455], ["Zr", 0.3428, 0.9079, 0.9243], ["O", 0.5626, 0.4131, 0.8755], ["N", 0.3794, 0.0661, 0.6922], ["O", 0.842, 0.1378, 0.9524], ["O", 0.3139, 0.705, 0.6411], ["Si", 0.8794, 0.4687, 0.9309], ["O", 0.4647, 0.4863, 0.6429], ["Zr", 0.6805, 0.6383, 0.9372], ["O", 0.5779, 0.2385, 0.9668], ["Zr", 0.9531, 0.8852, 0.8793], ["N", 0.1636, 0.321, 0.6428], ["N", 0.9252, 0.4204, 0.9631], ["O", 0.5433, 0.4945, 0.9617], ["Zr", 0.9447, 0.6232, 0.827], ["N", 0.9373, 0.2436, 0.8561], ["O", 0.4957, 0.9501, 0.9612], ["Si", 0.287, 0.7308, 0.7981], ["N", 0.2663, 0.7712, 0.7625], ["O", 0.9065, 0.4016, 0.6929], ["O", 0.6187, 0.6824, 0.7931], ["O", 0.8857, 0.7223, 0.9594], ["N", 0.4211, 0.073, 0.8465], ["Zr", 0.456, 0.2473, 0.7749], ["N", 0.7973, 0.9985, 0.7569], ["Si", 0.807, 0.3679, 0.7923], ["Zr", 0.2185, 0.3144, 0.7331], ["O", 0.9389, 0.5265, 0.7884], ["O", 0.0368, 0.601, 0.6448], ["O", 0.0605, 0.8918, 0.914], ["O", 0.4966, 0.8405, 0.9165], ["O", 0.1753, 0.9347, 0.7346], ["O", 0.0935, 0.0556, 0.8588], ["O", 0.0654, 0.2238, 0.7644], ["Si", 0.2546, 0.0341, 0.6674], ["N", 0.9382, 0.3606, 0.9131], ["O", 0.8456, 0.9408, 0.9098], ["O", 0.2626, 0.512, 0.7348], ["O", 0.7904, 0.8402, 0.6987], ["N", 0.443, 0.8949, 0.8022], ["N", 0.5636, 0.6309, 0.9044], ["Si", 0.0315, 0.7769, 0.9393], ["N", 0.3323, 0.1924, 0.6476], ["O", 0.9515, 0.6918, 0.6988], ["N", 0.8511, 0.2358, 0.7962], ["O", 0.7709, 0.4062, 0.8259], ["N", 0.3066, 0.2167, 0.9584], ["N", 0.2392, 0.0543, 0.7925], ["Si", 0.8953, 0.2642, 0.7081], ["Zr", 0.4049, 0.6846, 0.8829], ["Si", 0.3165, 0.348, 0.6558], ["O", 0.5606, 0.0314, 0.6438], ["Si", 0.8263, 0.1424, 0.8278], ["O", 0.9376, 0.7841, 0.8089], ["Zr", 0.6894, 0.9361, 0.7178], ["Si", 0.1511, 0.1821, 0.9447], ["Zr", 0.8439, 0.5241, 0.6745], ["Zr", 0.2727, 0.1279, 0.8321], ["Si", 0.7002, 0.1552, 0.6582]]}, "structure_after_r2scan": {"lattice_angstrom": [[9.567, 5.524, 0.0], [-9.567, 5.524, 0.0], [0.0, 0.0, 46.435]], "sites_fractional": [["Ga", 0.0049, 0.5122, 0.6052], ["Ga", 0.1683, 0.8404, 0.6035], ["Ga", 0.996, 0.9988, 0.6025], ["Ga", 0.1636, 0.3326, 0.6034], ["Ga", 0.3328, 0.6708, 0.6036], ["Ga", 0.3331, 0.1692, 0.6063], ["Ga", 0.4975, 0.5011, 0.6036], ["Ga", 0.6648, 0.8313, 0.6046], ["Ga", 0.5057, 0.001, 0.605], ["Ga", 0.6692, 0.3296, 0.6067], ["Ga", 0.8255, 0.6641, 0.6069], ["Ga", 0.8351, 0.1688, 0.6002], ["N", 0.1667, 0.6738, 0.5896], ["N", 0.3377, 0.0044, 0.5919], ["N", 0.1668, 0.1651, 0.5894], ["N", 0.3312, 0.5025, 0.5902], ["N", 0.5005, 0.8346, 0.5903], ["N", 0.5035, 0.3337, 0.5922], ["N", 0.6646, 0.665, 0.59], ["N", 0.8282, 0.9981, 0.5889], ["N", 0.6672, 0.169, 0.5895], ["N", 0.832, 0.4993, 0.5925], ["N", 0.9963, 0.8286, 0.5915], ["N", 0.0013, 0.3425, 0.5904], ["Ga", 0.1666, 0.6674, 0.548], ["Ga", 0.3345, 0.0012, 0.549], ["Ga", 0.1672, 0.1664, 0.5482], ["Ga", 0.3332, 0.5006, 0.5483], ["Ga", 0.5006, 0.8338, 0.5485], ["Ga", 0.5008, 0.3331, 0.5493], ["Ga", 0.6668, 0.6666, 0.5484], ["Ga", 0.832, 0.9988, 0.5476], ["Ga", 0.666, 0.1673, 0.548], ["Ga", 0.8328, 0.4997, 0.5495], ["Ga", 0.9989, 0.8318, 0.5488], ["Ga", 0.0011, 0.3357, 0.5482], ["N", 0.0, 0.5, 0.5345], ["N", 0.1667, 0.8333, 0.5345], ["N", 0.0, 0.0, 0.5345], ["N", 0.1667, 0.3333, 0.5345], ["N", 0.3333, 0.6667, 0.5345], ["N", 0.3333, 0.1667, 0.5345], ["N", 0.5, 0.5, 0.5345], ["N", 0.6667, 0.8333, 0.5345], ["N", 0.5, 0.0, 0.5345], ["N", 0.6667, 0.3333, 0.5345], ["N", 0.8333, 0.6667, 0.5345], ["N", 0.8333, 0.1667, 0.5345], ["Ga", 0.0, 0.5, 0.4924], ["Ga", 0.1667, 0.8333, 0.4924], ["Ga", 0.0, 0.0, 0.4924], ["Ga", 0.1667, 0.3333, 0.4924], ["Ga", 0.3333, 0.6667, 0.4924], ["Ga", 0.3333, 0.1667, 0.4924], ["Ga", 0.5, 0.5, 0.4924], ["Ga", 0.6667, 0.8333, 0.4924], ["Ga", 0.5, 0.0, 0.4924], ["Ga", 0.6667, 0.3333, 0.4924], ["Ga", 0.8333, 0.6667, 0.4924], ["Ga", 0.8333, 0.1667, 0.4924], ["N", 0.1667, 0.6667, 0.4786], ["N", 0.3333, 1.0, 0.4786], ["N", 0.1667, 0.1667, 0.4786], ["N", 0.3333, 0.5, 0.4786], ["N", 0.5, 0.8333, 0.4786], ["N", 0.5, 0.3333, 0.4786], ["N", 0.6667, 0.6667, 0.4786], ["N", 0.8333, 1.0, 0.4786], ["N", 0.6667, 0.1667, 0.4786], ["N", 0.8333, 0.5, 0.4786], ["N", 0.0, 0.8333, 0.4786], ["N", 1.0, 0.3333, 0.4786], ["Ga", 0.1667, 0.6667, 0.4364], ["Ga", 0.3333, 1.0, 0.4364], ["Ga", 0.1667, 0.1667, 0.4364], ["Ga", 0.3333, 0.5, 0.4364], ["Ga", 0.5, 0.8333, 0.4364], ["Ga", 0.5, 0.3333, 0.4364], ["Ga", 0.6667, 0.6667, 0.4364], ["Ga", 0.8333, 1.0, 0.4364], ["Ga", 0.6667, 0.1667, 0.4364], ["Ga", 0.8333, 0.5, 0.4364], ["Ga", 0.0, 0.8333, 0.4364], ["Ga", 1.0, 0.3333, 0.4364], ["N", 0.0, 0.5, 0.4227], ["N", 0.1667, 0.8333, 0.4227], ["N", 0.0, 0.0, 0.4227], ["N", 0.1667, 0.3333, 0.4227], ["N", 0.3333, 0.6667, 0.4227], ["N", 0.3333, 0.1667, 0.4227], ["N", 0.5, 0.5, 0.4227], ["N", 0.6667, 0.8333, 0.4227], ["N", 0.5, 0.0, 0.4227], ["N", 0.6667, 0.3333, 0.4227], ["N", 0.8333, 0.6667, 0.4227], ["N", 0.8333, 0.1667, 0.4227], ["Ga", 0.0, 0.5, 0.3805], ["Ga", 0.1667, 0.8333, 0.3805], ["Ga", 0.0, 0.0, 0.3805], ["Ga", 0.1667, 0.3333, 0.3805], ["Ga", 0.3333, 0.6667, 0.3805], ["Ga", 0.3333, 0.1667, 0.3805], ["Ga", 0.5, 0.5, 0.3805], ["Ga", 0.6667, 0.8333, 0.3805], ["Ga", 0.5, 0.0, 0.3805], ["Ga", 0.6667, 0.3333, 0.3805], ["Ga", 0.8333, 0.6667, 0.3805], ["Ga", 0.8333, 0.1667, 0.3805], ["N", 0.1667, 0.6667, 0.3667], ["N", 0.3333, 1.0, 0.3667], ["N", 0.1667, 0.1667, 0.3667], ["N", 0.3333, 0.5, 0.3667], ["N", 0.5, 0.8333, 0.3667], ["N", 0.5, 0.3333, 0.3667], ["N", 0.6667, 0.6667, 0.3667], ["N", 0.8333, 1.0, 0.3667], ["N", 0.6667, 0.1667, 0.3667], ["N", 0.8333, 0.5, 0.3667], ["N", 0.0, 0.8333, 0.3667], ["N", 1.0, 0.3333, 0.3667], ["H", 0.3333, 1.0, 0.3448], ["H", 0.1667, 0.1667, 0.3448], ["H", 0.3333, 0.5, 0.3448], ["H", 0.5, 0.8333, 0.3448], ["H", 0.6667, 0.6667, 0.3448], ["H", 0.6667, 0.1667, 0.3448], ["H", 0.8333, 0.5, 0.3448], ["H", 0.0, 0.8333, 0.3448], ["H", 1.0, 0.3333, 0.3448], ["Ga", 0.9907, 0.4913, 0.9992], ["Ga", 0.1734, 0.8345, 0.9973], ["Ga", 0.005, 0.001, 0.9994], ["Ga", 0.1647, 0.3307, 0.0008], ["Ga", 0.3373, 0.6657, 0.0001], ["Ga", 0.3333, 0.1741, 0.9965], ["Ga", 0.5047, 0.4988, 0.9995], ["Ga", 0.6685, 0.8322, 0.0012], ["Ga", 0.5003, 0.0019, 0.9992], ["Ga", 0.6594, 0.3266, 0.9996], ["Ga", 0.8403, 0.6724, 0.0002], ["Ga", 0.8334, 0.1645, 0.005], ["N", 0.1645, 0.6603, 0.0121], ["N", 0.3355, 0.005, 0.012], ["N", 0.1659, 0.1671, 0.0143], ["N", 0.3341, 0.4961, 0.0127], ["N", 0.5024, 0.8349, 0.0147], ["N", 0.4976, 0.3326, 0.0146], ["N", 0.6712, 0.6682, 0.0139], ["N", 0.8356, 0.9986, 0.0143], ["N", 0.6678, 0.1639, 0.0143], ["N", 0.8276, 0.499, 0.013], ["N", 0.0071, 0.8359, 0.0136], ["N", 0.0006, 0.3314, 0.015], ["Ga", 0.1665, 0.6663, 0.0548], ["Ga", 0.3333, 0.0014, 0.0546], ["Ga", 0.1673, 0.1666, 0.0557], ["Ga", 0.3338, 0.4994, 0.0554], ["Ga", 0.5004, 0.834, 0.0561], ["Ga", 0.4986, 0.3326, 0.0557], ["Ga", 0.6673, 0.6664, 0.0559], ["Ga", 0.834, 0.9989, 0.0565], ["Ga", 0.6654, 0.166, 0.0564], ["Ga", 0.8319, 0.4999, 0.0554], ["Ga", 0.0017, 0.834, 0.0555], ["Ga", 0.0012, 0.3342, 0.0568], ["N", 0.0, 0.5, 0.0697], ["N", 0.1667, 0.8333, 0.0697], ["N", 0.0, 0.0, 0.0697], ["N", 0.1667, 0.3333, 0.0697], ["N", 0.3333, 0.6667, 0.0697], ["N", 0.3333, 0.1667, 0.0697], ["N", 0.5, 0.5, 0.0697], ["N", 0.6667, 0.8333, 0.0697], ["N", 0.5, 0.0, 0.0697], ["N", 0.6667, 0.3333, 0.0697], ["N", 0.8333, 0.6667, 0.0697], ["N", 0.8333, 0.1667, 0.0697], ["Ga", 0.0, 0.5, 0.1119], ["Ga", 0.1667, 0.8333, 0.1119], ["Ga", 0.0, 0.0, 0.1119], ["Ga", 0.1667, 0.3333, 0.1119], ["Ga", 0.3333, 0.6667, 0.1119], ["Ga", 0.3333, 0.1667, 0.1119], ["Ga", 0.5, 0.5, 0.1119], ["Ga", 0.6667, 0.8333, 0.1119], ["Ga", 0.5, 0.0, 0.1119], ["Ga", 0.6667, 0.3333, 0.1119], ["Ga", 0.8333, 0.6667, 0.1119], ["Ga", 0.8333, 0.1667, 0.1119], ["N", 0.1667, 0.6667, 0.1256], ["N", 0.3333, 1.0, 0.1256], ["N", 0.1667, 0.1667, 0.1256], ["N", 0.3333, 0.5, 0.1256], ["N", 0.5, 0.8333, 0.1256], ["N", 0.5, 0.3333, 0.1256], ["N", 0.6667, 0.6667, 0.1256], ["N", 0.8333, 1.0, 0.1256], ["N", 0.6667, 0.1667, 0.1256], ["N", 0.8333, 0.5, 0.1256], ["N", 0.0, 0.8333, 0.1256], ["N", 1.0, 0.3333, 0.1256], ["Ga", 0.1667, 0.6667, 0.1678], ["Ga", 0.3333, 1.0, 0.1678], ["Ga", 0.1667, 0.1667, 0.1678], ["Ga", 0.3333, 0.5, 0.1678], ["Ga", 0.5, 0.8333, 0.1678], ["Ga", 0.5, 0.3333, 0.1678], ["Ga", 0.6667, 0.6667, 0.1678], ["Ga", 0.8333, 1.0, 0.1678], ["Ga", 0.6667, 0.1667, 0.1678], ["Ga", 0.8333, 0.5, 0.1678], ["Ga", 0.0, 0.8333, 0.1678], ["Ga", 1.0, 0.3333, 0.1678], ["N", 0.0, 0.5, 0.1816], ["N", 0.1667, 0.8333, 0.1816], ["N", 0.0, 0.0, 0.1816], ["N", 0.1667, 0.3333, 0.1816], ["N", 0.3333, 0.6667, 0.1816], ["N", 0.3333, 0.1667, 0.1816], ["N", 0.5, 0.5, 0.1816], ["N", 0.6667, 0.8333, 0.1816], ["N", 0.5, 0.0, 0.1816], ["N", 0.6667, 0.3333, 0.1816], ["N", 0.8333, 0.6667, 0.1816], ["N", 0.8333, 0.1667, 0.1816], ["Ga", 0.0, 0.5, 0.2237], ["Ga", 0.1667, 0.8333, 0.2237], ["Ga", 0.0, 0.0, 0.2237], ["Ga", 0.1667, 0.3333, 0.2237], ["Ga", 0.3333, 0.6667, 0.2237], ["Ga", 0.3333, 0.1667, 0.2237], ["Ga", 0.5, 0.5, 0.2237], ["Ga", 0.6667, 0.8333, 0.2237], ["Ga", 0.5, 0.0, 0.2237], ["Ga", 0.6667, 0.3333, 0.2237], ["Ga", 0.8333, 0.6667, 0.2237], ["Ga", 0.8333, 0.1667, 0.2237], ["N", 0.1667, 0.6667, 0.2375], ["N", 0.3333, 1.0, 0.2375], ["N", 0.1667, 0.1667, 0.2375], ["N", 0.3333, 0.5, 0.2375], ["N", 0.5, 0.8333, 0.2375], ["N", 0.5, 0.3333, 0.2375], ["N", 0.6667, 0.6667, 0.2375], ["N", 0.8333, 1.0, 0.2375], ["N", 0.6667, 0.1667, 0.2375], ["N", 0.8333, 0.5, 0.2375], ["N", 0.0, 0.8333, 0.2375], ["N", 1.0, 0.3333, 0.2375], ["H", 0.3333, 1.0, 0.2595], ["H", 0.1667, 0.1667, 0.2595], ["H", 0.3333, 0.5, 0.2595], ["H", 0.5, 0.8333, 0.2595], ["H", 0.6667, 0.6667, 0.2595], ["H", 0.6667, 0.1667, 0.2595], ["H", 0.8333, 0.5, 0.2595], ["H", 0.0, 0.8333, 0.2595], ["H", 1.0, 0.3333, 0.2595], ["O", 0.8389, 0.1693, 0.6404], ["O", 0.4603, 0.2791, 0.8205], ["O", 0.5032, 0.5651, 0.8499], ["Si", 0.186, 0.7085, 0.6579], ["N", 0.9759, 0.6185, 0.9188], ["N", 0.2369, 0.7297, 0.895], ["Zr", 0.4597, 0.2847, 0.6966], ["Si", 0.9544, 0.2919, 0.9451], ["N", 0.7335, 0.1078, 0.6915], ["Zr", 0.6175, 0.6557, 0.6723], ["Zr", 0.9659, 0.8526, 0.7141], ["N", 0.683, 0.8393, 0.9586], ["Si", 0.8425, 0.9736, 0.9437], ["Si", 0.8829, 0.1523, 0.7659], ["N", 0.1809, 0.8281, 0.9571], ["O", 0.9207, 0.8161, 0.7576], ["O", 0.8175, 0.9769, 0.8207], ["Si", 0.5198, 0.819, 0.9497], ["Zr", 0.415, 0.4931, 0.8096], ["Zr", 0.1013, 0.8357, 0.7784], ["N", 0.4325, 0.0482, 0.7539], ["O", 0.3744, 0.3725, 0.7755], ["O", 0.6461, 0.0746, 0.8378], ["Si", 0.578, 0.5428, 0.8775], ["O", 0.0219, 0.7364, 0.8644], ["Si", 0.8862, 0.3264, 0.8776], ["O", 0.2471, 0.2888, 0.8366], ["N", 0.0179, 0.2176, 0.7052], ["O", 0.6341, 0.7796, 0.6425], ["Zr", 0.4957, 0.2808, 0.9341], ["O", 0.6997, 0.3008, 0.6486], ["Zr", 0.1266, 0.2667, 0.8697], ["O", 0.1289, 0.1932, 0.9108], ["Si", 0.3209, 0.0412, 0.7283], ["O", 0.8441, 0.2417, 0.7427], ["O", 0.5092, 0.7174, 0.7007], ["O", 0.2917, 0.5768, 0.8061], ["O", 0.1024, 0.004, 0.6849], ["O", 0.9598, 0.9806, 0.6403], ["O", 0.2073, 0.7012, 0.6918], ["O", 0.9803, 0.499, 0.8664], ["O", 0.4985, 0.8525, 0.7429], ["O", 0.7246, 0.2787, 0.8806], ["O", 0.1024, 0.3011, 0.9584], ["O", 0.4612, 0.8137, 0.8549], ["Zr", 0.574, 0.2455, 0.8533], ["Zr", 0.323, 0.6786, 0.7224], ["Si", 0.4193, 0.9024, 0.7665], ["N", 0.3449, 0.2072, 0.7345], ["O", 0.4202, 0.1006, 0.9135], ["N", 0.0021, 0.0221, 0.9589], ["Zr", 0.7847, 0.8285, 0.7897], ["O", 0.1408, 0.7107, 0.8135], ["Si", 0.4783, 0.9455, 0.8365], ["O", 0.1968, 0.868, 0.6482], ["N", 0.3297, 0.3568, 0.6919], ["O", 0.2245, 0.4664, 0.8778], ["O", 0.7165, 0.443, 0.9294], ["O", 0.6497, 0.307, 0.7756], ["O", 0.7504, 0.6527, 0.8799], ["O", 0.6443, 0.4751, 0.6917], ["Si", 0.0668, 0.6481, 0.8871], ["Zr", 0.991, 0.142, 0.6635], ["O", 0.3973, 0.6739, 0.9628], ["O", 0.7729, 0.619, 0.6452], ["Zr", 0.3356, 0.9001, 0.9238], ["O", 0.5348, 0.376, 0.8805], ["N", 0.3664, 0.0522, 0.693], ["O", 0.8357, 0.122, 0.9488], ["O", 0.3059, 0.6959, 0.6414], ["Si", 0.8704, 0.4543, 0.9311], ["O", 0.4551, 0.4746, 0.6434], ["Zr", 0.681, 0.642, 0.933], ["O", 0.5683, 0.2309, 0.9666], ["Zr", 0.9426, 0.86, 0.8806], ["N", 0.1549, 0.3108, 0.6433], ["N", 0.9153, 0.4039, 0.9634], ["O", 0.5622, 0.5056, 0.9619], ["Zr", 0.9344, 0.5922, 0.8266], ["N", 0.9211, 0.2212, 0.8564], ["O", 0.4905, 0.9455, 0.9607], ["Si", 0.2744, 0.7086, 0.798], ["N", 0.2527, 0.75, 0.7626], ["O", 0.8905, 0.3885, 0.6949], ["O", 0.6025, 0.6617, 0.7934], ["O", 0.8821, 0.7146, 0.9594], ["N", 0.4043, 0.0421, 0.8482], ["Zr", 0.4403, 0.2241, 0.7768], ["N", 0.7845, 0.9745, 0.7567], ["Si", 0.7888, 0.3399, 0.7933], ["Zr", 0.2025, 0.2961, 0.734], ["O", 0.9226, 0.4965, 0.7883], ["O", 0.0283, 0.5889, 0.6451], ["O", 0.0627, 0.8801, 0.9137], ["O", 0.4866, 0.8304, 0.9161], ["O", 0.1604, 0.9158, 0.7352], ["O", 0.0754, 0.0322, 0.8595], ["O", 0.0493, 0.2035, 0.7646], ["Si", 0.2437, 0.0232, 0.6682], ["N", 0.9329, 0.3502, 0.913], ["O", 0.8277, 0.8992, 0.9123], ["O", 0.2526, 0.4947, 0.7363], ["O", 0.7782, 0.827, 0.6987], ["N", 0.4286, 0.8725, 0.8024], ["N", 0.5202, 0.5944, 0.9068], ["Si", 0.0273, 0.7651, 0.9397], ["N", 0.3217, 0.1803, 0.6479], ["O", 0.9396, 0.6818, 0.6986], ["N", 0.8321, 0.208, 0.7967], ["O", 0.7554, 0.3786, 0.827], ["N", 0.3038, 0.2172, 0.9579], ["N", 0.2206, 0.0266, 0.7942], ["Si", 0.8807, 0.2489, 0.7087], ["Zr", 0.3836, 0.663, 0.8844], ["Si", 0.3076, 0.3356, 0.6563], ["O", 0.5552, 0.025, 0.6432], ["Si", 0.8096, 0.1179, 0.8286], ["O", 0.9147, 0.7496, 0.8101], ["Zr", 0.6772, 0.9229, 0.7181], ["Si", 0.1444, 0.1731, 0.9448], ["Zr", 0.8333, 0.5124, 0.6749], ["Zr", 0.2568, 0.1004, 0.8338], ["Si", 0.6952, 0.1472, 0.6577]]}, "definitions": "The barrier for holes is the channel's valence edge less the insulator's, and that for electrons is the insulator's conduction edge less the channel's. By our own rule, the glass's valence edge passes over one filled level for every 20 anions, which in oxides usually puts it 0.2 to 0.7 eV under the highest, and with nitrogen can put it further. Its conduction edge passes over up to as many empty levels that are spread over fewer than ten atoms.", "run_times": ["r²SCAN and HSE06 on the channel's crystal (4 atoms): 11 s on 16 vCPUs (Intel Xeon).", "melt, quench and vibrations of the glass with PET-MAD, 6 runs (115 atoms): 1,240 to 1,887 s each on 4 vCPUs (Intel Xeon).", "r²SCAN relaxation of the glass in the DFT code, 6 runs (115 atoms): 171 to 528 s each on 16 vCPUs (AMD EPYC, Intel Xeon).", "levels of the glass in the DFT code, once with HSE06 and twice with dielectric-dependent PBE0, 6 runs (115 atoms): 303 to 547 s each on 16 vCPUs (Intel Xeon).", "melt and quench of the insulator on the channel with PET-MAD, 10 runs (291 atoms): 692 to 2,267 s each on 16 vCPUs (AMD EPYC, Intel Xeon).", "r²SCAN relaxation of the stack in the DFT code, 10 runs (381 atoms): 394 to 771 s each on 16 vCPUs (AMD EPYC, Intel Xeon)."]}